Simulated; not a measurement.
{"property": "capture of carriers at a defect's level", "host": "α-Al₂O₃", "formula": "Al2O3", "space_group": "R-3c", "defect": "an interstitial O", "symbol": "O_i", "level": "(0/-1)", "series": ["Capture at the levels of O_i in α-Al₂O₃", "Capture at the (0/-1) level of O_i in α-Al₂O₃, alone and with a neighbouring defect", "Capture at the (0/-1) level of interstitials in α-Al₂O₃", "Capture at the (0/-1) level of interstitial O, in several hosts"], "method": "Every value is calculated by DFT, and not measured, in our plane-wave PAW DFT code. Each is under its method's name: the screened hybrid HSE06; DD-r²SCAN, which is r²SCAN with a share of 1/ε∞ = 0.322 of unscreened exact exchange; the middle-range hybrid HISS; or plain r²SCAN, whose gap is too narrow. The cell has 190 sites, on r²SCAN's lattice, with one mean-value k-point and smooth cutoffs centred on 510 eV (HSE06 and HISS) and 540 eV (DD-r²SCAN and r²SCAN). Each charge's start came from a search of many sites, shapes and spins in r²SCAN and HSE06, on an earlier build. HSE06 relaxed those starts. To find two states that a downhill path joins, one charge's structure is then given the other charge and relaxed. Each method relaxed both states at those spins, and followed each along the line through the minima, with closed shells kept unpolarised. Lower electronic states were searched for at both minima's structures, and not at the other points. The points take a looser SCF tolerance than the default, which moved a test's energy by under 0.2 meV. Where the carrier leaves its orbital on the defect, the difference of the two curves is extended as a straight line. Levels have Kumagai and Oba's correction (Phys. Rev. B 89, 195205), and count from that method's own band edges. The ions beyond the cell are added, as a second vibration that a point charge displaces, to the relaxation energies, Huang–Rhys factors, light, barriers and cross-sections. Cross-sections follow Alkauskas, Yan and Van de Walle (Phys. Rev. B 90, 075202), on each method's anharmonic curves. All take HSE06's electron–phonon coupling with the bands within 26 meV of the edge, uncorrected for the cell's charge, and a point charge's Sommerfeld factor at HSE06's harmonic mean mass. That analysis is by our own code. There is no spin–orbit coupling, dispersion term, vibrational entropy or narrowing of the gap by vibrations.", "lab_check": {"result": "This kind missed most of the marks that were set before it was compared with measurements. Only its levels passed. The figures are HSE06's, mostly for Si, Ge and GaN, and no gate oxide or silicon nitride was checked.", "levels": "Passed in HSE06 and DD-r²SCAN, and missed in the other two. 55 of 57 were found, and missed by 0.13 eV on average (10% of the gap), and by up to 0.67. DD-r²SCAN's missed by 0.13, HISS's by 0.18 and r²SCAN's by 0.28. Differences within a host missed by 0.14 eV, which is 90% of their mean size, though those over 0.2 eV had the right sign in 93% of pairs. The only three in oxides (Ga₂O₃ and ZnO) were all about 0.4 eV too shallow (34 to 71% of their depth). HSE06's gaps of GaN and AlN are 8% too narrow, and the other hybrids' 5 to 16% too wide. Oxides' gaps may be further off.", "relaxation_energies": "Missed. 20 were too large by 0.17 eV on average (53% of the measured mean), as an offset and not a factor, and the other hybrids' were larger still. In GaN about 0.07 eV of that comes from how the measured ones are defined. Changes within a host were good to 28%, and those over 0.1 eV had the right sign in 96% of pairs. Ten phonon energies were 37% too low, largely as they leave out the ions beyond the cell.", "light": "Missed. All 16 energies were too low, by 0.45 eV on average (17%; DD-r²SCAN's missed by 12% and HISS's by 11%) and by up to 1.3 in ZnO, though changes over 0.2 eV within a host all had the right sign. Ten widths in GaN were within 11% on average, but their order was unreliable.", "cross_sections": "Missed badly. 30 of 44 got a value. The 16 that release under three times their relaxation energy were off by a median factor of 10, and by up to 10⁵. The other 14 were off by a median factor of about 6,000, and by up to 10¹⁰ or more, nearly all too low, as were all 7 at attractive centres.", "barriers": "Missed. The cross-sections' own had a value for only 11, which missed by 0.02 eV on average, or as much as their size. Of the 16 classical barriers on the curves, 8 were under 0.1 eV, and the rest were 0.12 to 2.3 eV. So a high barrier or a small cross-section here doesn't show that the real capture is slow."}, "known_error": "A random sample, of 69 levels of 25 defects, was repeated in HSE06 in a cell about twice as large, at one k-point. In gaps over 2 eV the levels moved by 0.3% of the gap on average, the relaxation energies by 1.5% of their mean and the barriers by 5% of theirs. In narrower gaps those were 1.3%, 7% and 27%, the last mostly in a few cases. Cross-sections typically moved under twofold, but at worst by over 10⁵ (in Ge). By the later, fuller set of those repeats, about one in nine distances between the minima, and one in seven Huang–Rhys factors, moved by 10% or more. Searching 26 crossings in all coordinates changed their barriers by about 20% of their mean, and lowered 5 by over 0.1 eV. In a small cell, VASP's HSE06 repeated 172 sums of the two relaxation energies to 0.3% of their mean in the wider gaps, and to 0.5% in the narrower. In one more it ended in another electronic state, and was 55% higher. A barrier that rests on an extended curve is rough. Searching 61 defects again, with three times the random moves, found a lower state at 7 of their 183 stable charges (4%).", "definitions": "Q is the mass-weighted distance along the straight line from the higher charge's minimum (x = 0) to the lower's (x = 1). A charge's relaxation energy is its energy at the other's structure above its own minimum. Its phonon energy is from the cell's curvature along Q about that minimum, and its Huang–Rhys factor counts the phonons in its relaxation. A barrier on the curves is the least classical energy at which the two states meet, with the carrier at its band's edge. Tunnelling or a crossing off the line can make a real activation energy far lower, and a repulsive centre's field adds to it. Marcus's is (released − λ)²/4λ, for the mean relaxation energy λ, where the two are within twofold. A capture is inverted if it releases more than the final charge's relaxation energy. Light's energies are vertical ones, between the level and that band's edge. They're given where they lie in the gap and both charges keep the carrier on the defect, and don't show that it glows. A width is at half height, for a Gaussian. It takes one vibration along the line for all those in the cell, and so is narrower than they would give wherever soft and stiff ones both take part. A cross-section is for direct capture by many phonons alone, into one final structure, and is the coefficient over √(3kT/m), with the density-of-states mass. It leaves out capture through excited or hydrogen-like states, other vibrations, Auger capture and light, so a real one can be far larger. The carrier is taken to be in its band, though many oxides trap holes by themselves. A host's atom between the sites, with an empty site beside it, has sometimes just swung aside by about 1 Å, with its bonds whole. A small v is a vacancy.", "notes_with_values_in_HSE06_unless_they_name_another_method": ["Some of these results are doubtful; see the notes after them."], "band_gap_eV": {"HSE06": 8.11, "DD-r²SCAN": 10.15, "HISS": 9.45, "r²SCAN": 7.15}, "level_above_valence_band_eV": {"HSE06": 4.68, "DD-r²SCAN": 5.71, "HISS": 5.42, "r²SCAN": 3.69}, "distance_between_the_minima_u½Å": {"HSE06": 2.78, "DD-r²SCAN": 2.84, "HISS": 2.87, "r²SCAN": 2.69}, "longest_move_of_an_atom_Å": {"HSE06": 0.31, "DD-r²SCAN": 0.32, "HISS": 0.32, "r²SCAN": 0.3}, "part_of_each_relaxation_energy_from_ions_beyond_the_cell_eV": 0.39, "states": [{"charge": 0, "net_spin_μB": 0, "structure_in_HSE06": "One O lies 0.72 Å from a 4-fold site of O, with 1 O at 1.43 Å and 2 Al at 1.84 to 1.92 Å.", "relaxation_energy_eV": {"HSE06": 3.11, "DD-r²SCAN": 3.42, "HISS": 3.53, "r²SCAN": 2.67}, "phonon_energy_meV": {"HSE06": 62, "DD-r²SCAN": 62, "HISS": 64, "r²SCAN": 59}, "Huang_Rhys_factor": {"HSE06": 48.0, "DD-r²SCAN": 52.0, "HISS": 53.0, "r²SCAN": 42.0}}, {"charge": -1, "net_spin_μB": 1, "structure_in_HSE06": "One O lies 0.95 Å from a 4-fold site of O, with 3 Al at 1.84 to 1.99 Å and 3 O at 1.86 to 2.33 Å. Of the host's other atoms, these have drawn apart: Al–O from 1.97 to 2.79 Å.", "relaxation_is_a_rough_one_from_an_extended_curve_in": "HSE06, DD-r²SCAN, HISS and r²SCAN", "relaxation_energy_eV": {"HSE06": 4.66, "DD-r²SCAN": 4.97, "HISS": 5.14, "r²SCAN": 4.23}, "phonon_energy_meV": {"HSE06": 65, "DD-r²SCAN": 66, "HISS": 66, "r²SCAN": 63}, "Huang_Rhys_factor": {"HSE06": 70.0, "DD-r²SCAN": 73.0, "HISS": 75.0, "r²SCAN": 64.0}}], "electron_capture": {"reaction": "O_i(0) + e⁻ → O_i(-1)", "centre": "neutral", "energy_released_eV": {"HSE06": 3.44, "DD-r²SCAN": 4.44, "HISS": 4.03, "r²SCAN": 3.46}, "barrier_rests_on_an_extended_curve_in": "HSE06, DD-r²SCAN, HISS and r²SCAN", "barrier_on_the_curves_eV": {"HSE06": 0.07, "DD-r²SCAN": 0.01, "HISS": 0.05, "r²SCAN": 0.03}, "Marcus's_barrier_eV": {"HSE06": 0.01, "DD-r²SCAN": 0.0, "HISS": 0.01, "r²SCAN": 0.0}, "absorbed_light_that_frees_the_carrier_eV": {"HSE06": 6.55, "DD-r²SCAN": 7.86, "HISS": 7.56, "r²SCAN": 6.12}, "doubts_on_the_cross_section": "The coupling along the line is very weak, as it is where symmetry forbids it, so other vibrations, or a band just past the edge, may carry the capture.", "direct_multiphonon_cross_section_at_300_K_cm²": {"HSE06": 6.8e-20, "DD-r²SCAN": 3.9e-19, "HISS": 1.2e-19, "r²SCAN": 2.1e-19}, "its_range_among_the_hybrids_in_decades": 0.8, "in_HSE06": {"coupling_eV_per_u½Å": 0.0004, "coupling_taken_at": "O_i(-1)", "Sommerfeld_factor_at_300_K": 1.0, "coefficient_at_300_K_cm³_per_s": 1.3e-12, "cross_section_cm²": {"150 K": 7.4e-20, "450 K": 7.2e-20}, "its_activation_energy_near_300_K_eV": 0.0}}, "hole_capture": {"reaction": "O_i(-1) + h⁺ → O_i(0)", "centre": "attractive", "energy_released_eV": {"HSE06": 4.68, "DD-r²SCAN": 5.71, "HISS": 5.42, "r²SCAN": 3.69}, "Marcus's_barrier_eV": {"HSE06": 0.04, "DD-r²SCAN": 0.14, "HISS": 0.07, "r²SCAN": 0.0}, "emitted_light_eV": {"HSE06": 1.56, "DD-r²SCAN": 2.29, "HISS": 1.88, "r²SCAN": 1.03}, "its_width_at_0_K_eV": {"HSE06": 0.85, "DD-r²SCAN": 0.91, "HISS": 0.92, "r²SCAN": 0.76}, "doubts_on_the_cross_section": "In r²SCAN the curves cross close to the minimum at which the coupling was taken, where a coupling that is linear in the move vanishes, so the cross-section may be off tenfold or more, mostly by being too small. An attractive centre often captures much faster through its hydrogen-like states.", "direct_multiphonon_cross_section_at_300_K_cm²": {"HSE06": 1e-18, "DD-r²SCAN": 2.8e-21, "HISS": 1.9e-19, "r²SCAN": 2.1e-17}, "its_range_among_the_hybrids_in_decades": 2.6, "in_HSE06": {"coupling_eV_per_u½Å": 0.015, "coupling_taken_at": "O_i(-1)", "Sommerfeld_factor_at_300_K": 15.0, "coefficient_at_300_K_cm³_per_s": 8.1e-12, "cross_section_cm²": {"150 K": 1.2e-18, "450 K": 1.7e-18}, "its_activation_energy_near_300_K_eV": 0.02}}, "agreement_between_methods": {"the_level_lies": {"in the gap's upper half": "HSE06, DD-r²SCAN, HISS and r²SCAN"}, "the_lower_barrier_on_the_curves_is": {"the electron's": "HSE06, DD-r²SCAN, HISS and r²SCAN"}, "the_electron's_capture_is": {"not inverted": "HSE06, DD-r²SCAN, HISS and r²SCAN"}, "the_hole's_capture_is": {"inverted": "HSE06, DD-r²SCAN, HISS and r²SCAN"}, "range_of_λ_among_the_hybrids_as_percent_of_its_mean": 11}, "atoms_in_HSE06": {"orbital_that_takes_the_carrier": "By Löwdin's projections at x = 0.5 and one k-point, which can make like atoms differ, it has 45% on O2 (mostly p) and 45% on O1 (mostly p), and 0% on the half of the atoms that is furthest from the defect.", "bonds_and_near_distances_that_change_most_Å_from_0_to_-1": ["O1–O2 1.429 → 1.860", "Al3–O1 2.263 → 1.990", "Al1–O2 2.265 → 1.992", "Al3–O7 1.883 → 2.066", "O6–Al1 1.881 → 2.064", "O4–Al1 2.048 → 2.141"], "columns": "atom | place at x = 0, in Å from the defect's middle | move to x = 1, in Å | moments at x = 0 and 1, in μB | Bader charges likewise", "nearest_atoms": ["O1 | 0.00 0.00 0.00 | -0.09 0.01 -0.30 | 0.00 0.43 | -0.91 -1.32", "O2 | 0.00 1.10 0.91 | -0.09 -0.01 0.30 | 0.00 0.43 | -0.91 -1.32", "Al1 | -0.86 -0.95 1.32 | 0.09 0.17 -0.09 | 0.00 0.01 | 2.59 2.59", "Al2 | 1.60 0.50 -0.94 | -0.04 -0.01 -0.01 | 0.00 0.00 | 2.59 2.58", "O3 | 0.89 -0.99 -1.81 | 0.07 -0.04 -0.08 | 0.00 0.04 | -1.71 -1.71", "Al3 | -0.86 2.05 -0.41 | 0.09 -0.18 0.09 | 0.00 0.01 | 2.59 2.59", "O4 | -1.59 0.40 2.68 | -0.09 0.00 0.10 | 0.00 0.01 | -1.72 -1.72", "O5 | 0.89 2.09 2.72 | 0.07 0.03 0.08 | 0.00 0.04 | -1.71 -1.71", "O6 | -1.54 -2.13 2.63 | 0.00 0.03 -0.01 | 0.00 0.00 | -1.73 -1.72", "O7 | -1.54 3.23 -1.72 | 0.00 -0.03 0.00 | 0.00 0.00 | -1.73 -1.72"]}, "curves_in_HSE06": {"columns": "x | Q in u½Å | the cell's energy in eV above its own minimum, of O_i(0) | of O_i(-1). Brackets mark a point that the curve leaves out, as one charge's electrons are changing their state there or before it, and a dash one that wasn't obtained.", "points": ["-0.82 | -2.29 | 2.576 | (6.454)", "-0.60 | -1.68 | 1.398 | (5.285)", "-0.40 | -1.12 | 0.609 | (4.502)", "-0.21 | -0.58 | 0.158 | (4.054)", "0.00 | 0.00 | 0.000 | (3.855)", "0.25 | 0.70 | 0.209 | 2.419", "0.50 | 1.39 | 0.786 | 1.047", "0.75 | 2.09 | 1.650 | 0.252", "1.00 | 2.78 | 2.719 | 0.000", "1.18 | 3.29 | 3.587 | 0.127", "1.40 | 3.90 | 4.646 | 0.584", "1.63 | 4.54 | 5.768 | 1.376", "1.89 | 5.26 | (7.041) | 2.546"]}, "host_crystal": {"primitive_cell_Å": ["-4.7596 0.0000 0.0000", "2.3798 -4.1219 0.0000", "-2.3798 1.3740 4.3321"], "supercell_matrix": [[-2, -3, -1], [0, 2, -1], [3, 0, -1]], "nearest_image_Å": 12.7, "means_over_directions_in_r²SCAN": {"optical_permittivity": 3.1, "static_permittivity": 10.1, "mean_longitudinal_optical_phonon_meV": 108}, "masses_of_one_band_and_valley_in_HSE06": {"electron": {"density_of_states": 0.38, "harmonic_mean": 0.38}, "hole": {"density_of_states": 2.1, "harmonic_mean": 0.9}}}, "notes_on_the_results": {"notes_with_values_in_HSE06_unless_they_name_another_method": ["At the other charge's structure O_i(0) has a lower electronic state than the one whose values are given: by 0.09 eV in DD-r²SCAN (net spin 0 μB).", "O_i(-1) is never the lowest charge (a negative U), by at least 0.42 eV: 0 and -2 are equal at 4.25 eV from the valence band's edge."]}, "run_times": ["HSE06 relaxation and search for lower electronic states in our DFT code, 3 runs (191 atoms): 14 to 20 s each on one H200.", "HSE06 in our DFT code: both charges' relaxations, the points of both curves, and the searches for lower electronic states (191 atoms): 136 s on one H200.", "HSE06 relaxation of the perfect supercell, and band edges in the primitive cell, in our DFT code (190 atoms): 22 s on one H200.", "HSE06 electron–phonon couplings with the band edges in our DFT code (191 atoms): 64 s on one H200.", "DD-r²SCAN in our DFT code: both charges' relaxations, the points of both curves, and the searches for lower electronic states (191 atoms): 201 s on one H200.", "DD-r²SCAN relaxation of the perfect supercell, and band edges in the primitive cell, in our DFT code (190 atoms): 14 s on one H200.", "HISS in our DFT code: both charges' relaxations, the points of both curves, and the searches for lower electronic states (191 atoms): 195 s on one H200.", "HISS relaxation of the perfect supercell, and band edges in the primitive cell, in our DFT code (190 atoms): 28 s on one H200.", "r²SCAN in our DFT code: both charges' relaxations, the points of both curves, and the searches for lower electronic states (191 atoms): 476 s on 32 vCPUs (Intel Xeon).", "r²SCAN relaxation of the perfect supercell, and band edges in the primitive cell, in our DFT code (190 atoms): 12 s on 32 vCPUs (AMD EPYC)."]}